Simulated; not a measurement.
{"formula": "LaSnSe", "space_group": "P4/nmm", "property": "electric field gradients and quadrupole couplings", "method": {"name": "r²SCAN+rVV10", "program": "our DFT code", "known_error": "In our tests on 74 crystals, 83 quadrupole couplings of various elements lay typically 10% from the measured ones, and within 25% four times in five, though small ones can be far off."}, "notes": ["The gradients are for atoms at rest. Vzz is the tensor's principal value of largest size. A coupling is the size of eQVzz/h, for the isotope's tabulated quadrupole moment Q (Stone, IAEA, INDC(NDS)-0833, 2021).", "Spin–orbit coupling is left out, which can move the gradients at and beside Sn. In our tests it moved some heavy elements' by next to nothing, and Bi's in Bi₂Se₃ by over half."], "caution": "Some of these results are doubtful; see the notes after them.", "values": {"sites": {"La": {"Vzz_1e21_V_per_m2": 1.69, "asymmetry": 0.0, "Vzz_axis": "along c (towards a neighbouring Se)", "isotope": "139La", "quadrupole_coupling_size_MHz": 8.4, "highest_NQR_line_MHz": 1.8}, "Sn": {"Vzz_1e21_V_per_m2": -21.4, "asymmetry": 0.0}, "Se": {"Vzz_1e21_V_per_m2": -4.51, "asymmetry": 0.0}}}, "structure": {"origin_choice": 2, "cell": {"a": 4.206, "c": 9.571}, "sites": [["La", "2c", 0.25, 0.25, 0.3035], ["Sn", "2a", 0.75, 0.25, 0], ["Se", "2c", 0.25, 0.25, 0.6265]], "relaxed_in": "r²SCAN+rVV10", "starting_structure": "a calculated one from the Alexandria database"}, "ground_state": {"method": "r²SCAN+rVV10", "program": "our DFT code", "energy_above_hull_meV_per_atom": 18, "magnetic_order": "none"}, "repeats": [{"of": "a calculation of field gradients", "report": ["Electric field gradients at La, by VASP in r²SCAN+rVV10, for the crystal at rest. Vzz is the tensor's principal value of largest size, in 10²¹ V/m², and η its asymmetry. C_Q is the size of eQVzz/h, for ¹³⁹La, which has spin 7/2 and Q = +206 mb. Every atom is held where it was in our DFT code's calculation of the field gradients.", "La: Vzz = +1.94 along c (towards a neighbouring Se) and η = 0, so ¹³⁹La has C_Q = 9.64 MHz and its highest NQR line at 2.07 MHz.", "Vzz at other sites: Sn −20.9, Se −4.42.", "Spin–orbit coupling is left out, which can move the gradients at and beside Sn.", "In our tests in r²SCAN, gradients of over 10²¹ V/m² differed between the two codes by 2.5% in the median, and by 14% or more at one site in ten.", "The number of sites follows from the structure, which the repeat holds, so it isn't checked."]}], "notes_on_the_results": {"notes": ["At Sn and Se, a coarser mesh of k-points may change the gradient by up to a quarter, or by 0.04 × 10²¹ V/m² where it is small."]}, "run_times": {"this_property": ["Our DFT code, r²SCAN+rVV10 single point with electric field gradients (6 atoms, 2,352 k-points): 16 s on 16 vCPUs (AMD EPYC).", "Our DFT code, r²SCAN+rVV10 single point with electric field gradients (6 atoms, 1,152 k-points): 28 s on 4 vCPUs (AMD EPYC).", "Together these used 6.1 vCPU-minutes."]}}